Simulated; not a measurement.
{"formula": "CaV0.25Sn0.75O3", "space_group": "Pnma", "property": "random alloy", "of": {"alloy": "CaV1-xSnxO3", "x": 0.75}, "method": {"name": "r²SCAN+U (U = 1 eV on V) on a special quasirandom cell of 80 atoms, at 0 K and without the entropy of mixing; the gap is HSE06's without spin–orbit coupling, from that cell's highest filled level to its lowest empty one", "program": "The DFT code, and icet 4.0 for the arrangement", "known_error": "In our tests on seven magnetic oxides of Ti or V, HSE06's gap was 0.9 to 2.2 eV wider than the measured one."}, "notes": ["The gap is that of one small arrangement, whose outermost levels may lie on a few atoms, so it can differ in a larger cell.", "In our tests two codes' mixing energies differed by up to 1.3 meV per atom, which here would be 0.03 eV in the interaction parameter.", "HSE06 can hold up the moments of an open d shell, and open a false gap in a compound that is really a metal, or make a real gap far too wide.", "r²SCAN+U can choose the wrong magnetic order for an end member, or give one to a crystal that really has none.", "The cell holds only 4 V atoms, so it is a rough stand-in for a random alloy.", "The distances are means over each shared site's 6 nearest atoms."], "caution": "Some of these results are doubtful; see the notes after them.", "structure": {"cell": {"a": 5.602, "b": 7.832, "c": 5.468}, "sites": [["Ca", "4c", 0.0503, 0.25, 0.4883], [{"V": 0.25, "Sn": 0.75}, "4a", 0, 0, 0], ["O", "4c", 0.4661, 0.25, 0.5965], ["O", "8d", 0.206, 0.5503, 0.6975]], "relaxed_in": "r²SCAN+U", "starting_structure": "one between the relaxed CaVO3 and CaSnO3, both begun in the structure of CaVO3, which is a calculated one from the Materials Project"}, "values": {"band_gap_eV": 2.85, "mixing_energy_meV_per_atom": 17.1, "interaction_parameter_eV_per_shared_site": 0.456, "formation_energy_eV_per_atom": -2.66, "net_spin_moment_μB_per_atom": 0.0, "mean_sizes_of_spin_moments_in_atomic_spheres_μB": {"V": 0.79}, "density_g_per_cm3": 5.26, "volume_Å3_per_atom": 12.0, "volume_above_vegards_law_percent": 0.3, "mean_nearest_neighbour_distances_Å": {"V–O": 1.97, "Sn–O": 2.06}}, "ground_state": {"method": "r²SCAN+U", "program": "dft", "energy_above_hull_meV_per_atom": 17}, "notes_on_the_results": {"notes": ["The cell's spins were started in the antiferromagnetic order that was found for CaVO3, with its ions' orbitals filled as in the end members. No other start was tried, so a lower state may exist, and a real alloy's spins may be disordered. The mixing energy is taken from each end member's own lowest state, which for CaSnO3 has no moments.", "A U can give moments to a compound with one d electron that really has none, as it does the metal SrVO₃, and VO₂, whose ions really pair. An end member here has similarly small moments, so the alloy's values may share that doubt.", "The structure is the supercell's average, in CaVO3's symmetry, and the atoms lie up to 0.18 Å from its sites. A learned potential took the relaxation's first steps, and DFT finished it.", "The formation energy is relative to fcc Ca, grey Sn, V's fitted energy and O₂'s fitted energy."]}, "run_times": {"this_property": ["r²SCAN+U single point, 5 runs (20 atoms): from 13 s (150 k-points, light settings) to 21 s (36 k-points, spin-polarised) on 4 vCPUs (AMD EPYC), summing to 77 s.", "r²SCAN+U single point, 23 runs (spin-polarised): from 10 s (20 atoms, 192 k-points, light settings) to 6.9 min (80 atoms, 48 k-points) on 16 vCPUs, summing to 16 min.", "r²SCAN+U search for the lowest filling of the orbitals, 2 runs (20 atoms, 18 k-points, spin-polarised, light settings): 15 s to 5.1 min each on 4 vCPUs (AMD EPYC).", "r²SCAN+U relaxation, 3 runs (spin-polarised): from 18 s (20 atoms, 96 k-points, 10 steps) to 9.1 min (80 atoms, 3×3×3 k-mesh, 6 steps) on 16 vCPUs (AMD EPYC), summing to 10 min.", "r²SCAN+U single point with band energies, 5 runs (spin-polarised): from 16 s (20 atoms, 200 k-points, bands at 10 k-points) to 8.8 min (80 atoms, 48 k-points, bands at 38 k-points) on 16 vCPUs (AMD EPYC), summing to 19 min.", "The learned potential PET-MAD, first guess at the structure, which DFT may not use (20 atoms): 13 s on 4 vCPUs (AMD EPYC).", "r²SCAN single point, 3 runs (20 atoms): from 16 s (75 k-points, spin-polarised) to 23 s (150 k-points) on 4 vCPUs (AMD EPYC), summing to 56 s.", "r²SCAN relaxation, 3 runs (20 atoms): from 10 s (24 k-points, 2 steps) to 17 s (36 k-points, 6 steps) on 4 vCPUs (AMD EPYC), summing to 41 s.", "r²SCAN single point with band energies (20 atoms, 150 k-points, bands at 71 k-points): 15 s on 16 vCPUs (AMD EPYC).", "r²SCAN single point with band energies (20 atoms, 150 k-points, bands at 8 k-points): 23 s on 4 vCPUs (AMD EPYC).", "The learned potential PET-OMat, relaxations of the shaken end members, with the choice of their supercell (80 atoms): 25 s on 4 vCPUs (Intel Xeon).", "icet and the learned potential PET-OMat, search for a special quasirandom structure, and its relaxation to start DFT from (80 atoms): 40 s on 4 vCPUs (AMD EPYC).", "HSE06 single point with band energies (80 atoms, 8 k-points, bands at 1 k-point, spin-polarised): 6.5 min on 32 vCPUs (AMD EPYC).", "Together these used 16 vCPU-hours.", "Its runs, timed or not, include those on its pure end members."]}}